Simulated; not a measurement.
{"formula": "MnFeS2", "space_group": "P-4m2", "property": "refractive index and optical absorption", "method": {"name": "r²SCAN+rVV10 by independent particles, moved to HSE06's gap, without excitons, local fields, phonons or spin–orbit coupling", "program": "dft", "known_error": "We have no test on magnets, and in our tests on 54 other crystals with direct gaps over 1.2 eV, it missed the refractive index measured below the gap by 3% on average."}, "notes": ["HSE06 can open a false gap in a magnetic chalcogenide, pnictide or intermetallic compound of V, Cr, Fe, Co or Ni that is really a metal, or make a real gap far too wide: in one of our tests three times the measured one.", "The onsets share the error of HSE06's gap. In our tests on 44 magnetic insulators of 3d metals, HSE06 missed the measured gap, mostly an edge of absorption, by 0.7 eV on average, and was usually too wide.", "The remaining notes are on the crystal's structure and ground state.", "r²SCAN's large moments can open a gap in a chalcogenide or pnictide of Fe, Co or Ni that is really a metal, as FeSe is, though a real gap may also be over twice as wide.", "r²SCAN+rVV10 can choose the wrong magnetic order, or give one to a crystal that really has none."], "caution": "Some of these results are doubtful; see the notes after them.", "structure": {"cell": {"a": 3.99, "c": 4.768}, "sites": [["Mn", "1a", 0, 0, 0], ["Fe", "1b", 0.5, 0.5, 0], ["S", "2g", 0, 0.5, 0.2588]], "relaxed_in": "r²SCAN+rVV10", "starting_structure": "a calculated one from the Alexandria database"}, "values": {"refractive_index_at_long_wavelengths": 2.52, "electronic_permittivity": 6.41, "refractive_index_at_589_nm": 2.71, "refractive_index_at_589_nm_by_polarisation": {"across c": 2.92, "along c": 2.29}, "birefringence_at_long_wavelengths": 0.485, "birefringence_at_589_nm": 0.625, "abbe_number": null, "onset_of_direct_absorption_at_1_per_μm_eV": 2.77, "onset_above_band_gap_eV": 0.42, "onset_of_direct_absorption_at_10_per_μm_eV": 3.09, "direct_absorption_at_589_nm_per_μm": 0, "efficiency_of_an_ideal_solar_cell_0.5_μm_thick_by_direct_absorption_percent": 6.2}, "ground_state": {"method": "r²SCAN+rVV10", "program": "dft", "energy_above_hull_meV_per_atom": 111, "magnetic_order": "ferrimagnetic", "kind_of_order_is_decided_in_this_method": false}, "notes_on_the_results": {"notes": ["Every transition is moved up by 2.48 eV, which makes the least direct gap 2.76 eV, as in HSE06. The band gap in HSE06 is 2.35 eV, and without phonons nothing is absorbed between the two.", "The transition across r²SCAN+rVV10's least direct gap, at A, is forbidden or nearly so: its Kane energy 2|p|²/m is under 0.01 eV. No transition at that point up to 3.0 eV higher has a mean Kane energy of 1 eV.", "The polarisations' onsets lie close together: their spread, from where one reaches 1 per μm to where all do, is 0.03 eV.", "Up to 10 eV, the mean ε₂, smoothed, has peaks of 6.4 at 3.4 eV, 9.4 at 5.1 eV, 5.7 at 6.2 eV and 5.8 at 8.3 eV.", "The mean index rises by 0.2113 from 656 to 486 nm, for an Abbe number of 8.1, which doesn't count, since with phonons the crystal would absorb some of that light across its indirect gap.", "The mean indices, the absorption, its onsets and the efficiency are from n and k averaged over the three principal polarisations, whose permittivities are the eigenvalues of the complex tensor. The electronic permittivity is the mean of those eigenvalues in the static limit, and so needn't be the mean index squared.", "Sunlight (AM1.5G) offers 8.2 mA/cm² above the band gap of 2.35 eV, of which a film 500 nm thick on a mirror, with no reflection at its front, absorbs 3.3 by direct transitions. With only the radiative loss of a perfect absorber with that gap, a film's efficiency would be 6.2%. With so indirect a gap a real film also absorbs with a phonon's help, as silicon does, and could be far more efficient. That is as uncertain as the absorption near the edge.", "The shift exceeds the gap that it corrects, so the strength of the absorption near the edge is uncertain. Where that absorption is strong, the index is uncertain too, even at long wavelengths. A first run for the transitions at the least direct gap, which isn't listed, settled in another electronic state. It was repeated with the program's search for lower states left on, as it is by default, and then reached the ground state's energy. In a magnet one shift for all transitions is crude, and those within an ion's own shell, which colour many such crystals, are missing. Local fields would lower the index and the absorption most for light polarised perpendicular to its layers. In our tests on four layered semiconductors, that index less the one within the layers was 0.2 to 0.6 too high, so a large birefringence may be half the real one, and a small one many times too small or of the wrong sign.", "The remaining notes are on the crystal's structure and ground state.", "The crystal's relaxation moved far from the starting structure.", "Another structure of this formula, one from Alexandria in space group P4/mmm, lies 26 meV per atom below the crystal."]}, "run_times": {"this_property": ["HSE06 single point with band energies (4 atoms, 108 k-points, bands at 5 k-points, spin-polarised): 22 s on 16 vCPUs (AMD EPYC).", "r²SCAN+rVV10 single point with independent-particle optics, stopped by an error, 2 runs (4 atoms, 512 k-points, 26 empty bands, spin-polarised): 16 to 22 s each on 16 vCPUs (AMD EPYC).", "r²SCAN+rVV10 single point with independent-particle optics (4 atoms, 512 k-points, 26 empty bands, spin-polarised): 44 s on 16 vCPUs (AMD EPYC).", "r²SCAN+rVV10 single point with independent-particle optics (4 atoms, 512 k-points, 1 k-point for the optics, 16 empty bands, spin-polarised): 3.0 min on 4 vCPUs (Intel Xeon).", "Together these used 40 vCPU-minutes."]}}